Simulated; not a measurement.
{"formula": "NbCoP", "space_group": "Pnma", "property": "surface energy and work function", "of": {"face": "(2 1 0)", "termination": "P, with Nb at 0.24 Å beneath it as cut"}, "method": {"name": "r²SCAN on a slab", "program": "dft", "known_error": "In our r²SCAN tests on four faces of Fe and Ni, work functions were 0.25 to 1.0 eV too low, and Fe's mean surface energy matched measurement; other magnets' are untested."}, "notes": ["The slab was started in the crystal's magnetic order, and no other was tried at the face.", "The surface stress is rough: in our test on one face of a metal, it went from 0.8 to 1.9 N/m with the mesh and the thickness.", "The moments are sizes, for each element's outermost atoms, however deep those lie. Each is within a sphere whose radius is about 0.4 of its atom's shortest bond, so a change in that bond at the face changes the value by that alone.", "The cut breaks 18.3 Nb–Co (2.75 to 2.84 Å), 12.2 Co–P (2.25 Å), 12.2 Nb–P (2.60 Å), 9.2 Nb–Nb (3.00 to 3.24 Å) and 3.1 Co–Co (2.66 Å) bonds per nm², for the two new faces together.", "The slab is bare and stoichiometric. A learned potential (PET-OMat) chose its cut and starting positions, from which r²SCAN relaxed it. A reconstruction may have been missed, and no other thickness was tried.", "The remaining notes are on the crystal's structure and ground state.", "r²SCAN can give a metal moments that are too large, or that the real one lacks, and can choose the wrong order."], "values": {"surface_energy_J_per_m2": 1.99, "work_function_eV": 4.36, "tensile_surface_stress_averaged_over_directions_N_per_m": 3.2, "outer_atoms_move_out_from_slab_middle_A": {"P": 0.01}, "moment_within_spheres_of_topmost_atoms_μB": {"Co": 1.1}, "their_moment_within_spheres_in_the_crystal_μB": {"Co": 0.74}}, "structure": {"cell": {"a": 6.11, "b": 3.578, "c": 6.951}, "sites": [["Nb", "4c", 0.0218, 0.25, 0.1724], ["Co", "4c", 0.1436, 0.25, 0.5644], ["P", "4c", 0.2803, 0.25, 0.881]], "relaxed_in": "r²SCAN", "starting_structure": "a calculated one from the Materials Project", "slab": {"atoms": 60, "thickness_A": 11.6, "surface_cell": {"a": 6.95, "b": 9.41, "gamma": 90.0}}}, "ground_state": {"method": "r²SCAN", "program": "dft", "energy_above_hull_meV_per_atom": 0, "magnetic_order": "ferromagnetic"}, "run_times": {"this_property": ["The learned potential PET-OMat, first guess at the structure, which DFT may not use (12 atoms): 8 s on 4 vCPUs (AMD EPYC).", "The learned potential PET-OMat, screening and relaxations of candidate slabs, 3 runs (at most 96 atoms): from 51 s (1 face) to 2.5 min (13 faces) on 16 vCPUs, summing to 4.5 min.", "r²SCAN relaxation in a fixed cell, 4 runs (spin-polarised, cell with vacuum): from 1.9 min (24 atoms, 66 k-points, 5 steps) to 3.4 min (60 atoms, 24 k-points, 6 steps) on 16 vCPUs (AMD EPYC), summing to 10 min.", "r²SCAN single point, 6 runs (spin-polarised): from 38 s (12 atoms, 1,408 k-points) to 3.2 min (60 atoms, 48 k-points, cell with vacuum) on 16 vCPUs (AMD EPYC), summing to 9.4 min.", "Together these used 6.5 vCPU-hours.", "These runs were for 3 cuts of its faces together."]}}